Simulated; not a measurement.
{"formula": "NbSi", "space_group": "Pnma", "property": "relaxed structure and formation energy", "method": {"name": "r²SCAN", "program": "dft", "known_error": "On alloys and other crystals with few anions or none in our tests, it missed measured formation enthalpies by 0.05 eV per atom and volumes by 1.5% on average. Its competing phases and elements may have used any of our builds. Put on one zero, their energies agreed within 0.13 meV per atom in nine of ten, but about one magnetic run in fifty ended in another state."}, "notes": ["A learned potential took the relaxation's first steps, and DFT finished it. No distortion of lower symmetry was looked for, except any that an order of spins or orbitals brings, so the crystal may be unstable against one.", "The hull is built from a list of measured and predicted phases of these elements, in the same method. Most of those were relaxed by a learned potential and then loosely by DFT, which in a few left the potential's cell as it was.", "In our tests the cohesive energies of 22 transition metals missed by 0.4 eV per atom on average, and a compound carries its elements' errors in proportion.", "The states at the Fermi level are averaged over about 0.1 eV.", "The formation energy is relative to bcc Nb and diamond Si."], "values": {"formation_energy_eV_per_atom": -0.591, "energy_above_hull_meV_per_atom": 60, "cohesive_energy_eV_per_atom": 6.14, "band_gap_eV": 0.0, "states_at_fermi_level_per_eV_per_atom": 0.54, "unenhanced_sommerfeld_coefficient_mJ_per_K2_per_mol_of_atoms": 1.27, "density_g_per_cm3": 6.54, "volume_Å3_per_atom": 15.36, "magnetic_order": "none", "dimensions_of_bonding": 3, "is_polar": false, "nearest_neighbours_Å": {"Si–Si": 2.41, "Nb–Si": 2.61}, "neighbours": {"Nb": "7 Si at 2.61 to 2.73 Å and 8 Nb (2 at 3.25, 4 at 3.27 and 2 at 3.48 Å)", "Si": "2 Si at 2.41 Å and 7 Nb at 2.61 to 2.73 Å"}, "lowest_mixture_of_other_formulas": [{"formula": "Nb5Si3", "space_group": "I4/mcm", "share_of_atoms": 0.571, "formation_energy_eV_per_atom": -0.738, "structure_is_from": "the Materials Project"}, {"formula": "NbSi2", "space_group": "P6_422", "share_of_atoms": 0.429, "formation_energy_eV_per_atom": -0.535, "structure_is_from": "the Materials Project"}], "energy_above_that_mixture_meV_per_atom": 60}, "structure": {"cell": {"a": 6.513, "b": 3.757, "c": 5.023}, "sites": [["Nb", "4c", 0.1782, 0.25, 0.1281], ["Si", "4c", 0.0435, 0.25, 0.6393]], "relaxed_in": "r²SCAN", "before_relaxation": {"source": "a calculated one from the Open Quantum Materials Database", "space_group": "Pnma", "cell": {"a": 6.525, "b": 3.778, "c": 5.05}, "sites": [["Nb", "4c", 0.1775, 0.25, 0.1284], ["Si", "4c", 0.0446, 0.25, 0.6399]]}}, "notes_on_the_results": {"notes": ["Another structure of this formula, one from Alexandria in space group Cmcm, lies 19 meV per atom below the crystal. That structure has a formation energy of −0.610 eV per atom and 15.4 Å³ per atom, and is listed with 4 atoms in its primitive cell. On its own mesh of k-points, that structure's gap is zero in r²SCAN.", "No lower state came from starting with parallel spins."]}, "run_times": {"relaxation_and_ground_state": ["The learned potential PET-MAD, first guess at the structure, which DFT may not use (8 atoms): 10 s on 4 vCPUs (AMD EPYC).", "r²SCAN single point, 5 runs (8 atoms): from 6 s (280 k-points, light settings) to 12 s (756 k-points) on 4 vCPUs (AMD EPYC), summing to 46 s.", "r²SCAN relaxation, 2 runs (8 atoms): 6 s (280 k-points, 6 steps) and 9 s (756 k-points, 4 steps) on 16 vCPUs (AMD EPYC).", "r²SCAN single point with band energies (8 atoms, 360 k-points, bands at 310 k-points): 7 s on 16 vCPUs (AMD EPYC).", "Together these used 9.6 vCPU-minutes."]}}